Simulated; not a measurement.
{"property": "formation energy and charge levels of a defect in a 2D semiconductor or insulator", "host": "monolayer MoS₂ (2H) under 2% biaxial compression", "formula": "MoS2", "defect": "Te on a site of S", "symbol": "Te_S", "series": ["Atoms on a site of S, in monolayer MoS₂ under 2% biaxial compression, with what is put in changing", "Te_S in monolayer MoS₂, with the biaxial strain changing"], "method": "Plane-wave PAW DFT in our DFT code, on a free-standing monolayer that repeats only in its plane, with no symmetry and no vibrations. r²SCAN+rVV10 made 62 rough relaxations in a cell of 48 sites at one k-point, from different sites, remade bonds, random moves and net spins, and from the lowest neutral shapes among 120 relaxations in a learned potential. The search had no starts from the learned potential PET-MAD. In 3,051 other cases its starts gave a neutral form over 0.1 eV (4% of a typical gap) below the other first starts' in 1.0%, and such a form of another defect in 2.4%. That test covered only neutral states. r²SCAN+rVV10 relaxed the lowest few at each charge in the main cell of 108 sites at Γ, and HSE06, which has no dispersion here, relaxed the lowest few of those, and each charge's shape at the next. r²SCAN+rVV10 also tried HSE06's lowest. rev-vdW-DF2 relaxed only r²SCAN+rVV10's lowest, or failing that HSE06's. Each of these three functionals has its own lattice, which is strained and held. Forces were brought under 0.025 eV/Å. The charges from −2 to +2 were tried. The screened hybrid is a single point on HSE06's structure. It is r²SCAN with a share of exact exchange that follows the sheet's calculated screening, from 6% at short range to 100% at long range. Spin–orbit coupling is only in the values that name it, which are single points with any moment along the normal. Each listed charge's lowest state in the main cell was tested by our DFT code's search for lower electronic states. A charged cell is corrected to a lone defect by our own form of the dielectric-slab correction (after Komsa and others, Phys. Rev. X 4, 031044), with r²SCAN+rVV10's static polarisabilities and the far atoms' potentials.", "lab_check_and_known_error": "This kind missed its lab check for levels, sites and ionisation energies, and passed it for the type of doping. The levels were measured by tunnelling in Mo and W dichalcogenides on substrates, while these sheets are free, and are themselves uncertain by 0.1 to 0.35 eV. With spin–orbit shifts added, HSE06's one-electron levels missed 21 measured depths by 0.30 eV on average (14% of the gap, against a mark of 10%), mostly by being shallower, and ordered 87% of clearly different pairs rightly. Its charge transition levels missed 12 by 0.29 eV (15%), the screened hybrid's by 0.27 (14%), and both ordered only 55% rightly. HSE06 had the measured type of doping in 24 of 26 cases, and the site, shape or spin in 10 of 14, some of them measured on thicker crystals, and two hosts' ionisation energies missed by 3% on average. Before doubtful measurements were set aside those were 25 of 29, 10 of 15 and, for three hosts, 6%. No formation energy was checked against a measurement. In r²SCAN+rVV10, and mostly in Mo and W dichalcogenides, a cell about twice as large moved formation energies and levels by 0.02 eV on average (under 1% of the mean energy or gap), though a shallow carrier's can move by 0.2. In that functional VASP repeated 49 formation energies to 0.02 eV on average (0.7% of their mean size), and 99 levels to under 0.01 eV (0.3% of the gap). In 59 cases from across this kind, a search with three times the starts found an HSE06 state that was over 0.1 eV lower (4% of a typical gap) at 10 of 195 charges, by up to 0.85 eV, though at none in a Mo or W dichalcogenide.", "definitions": "A defect counts as named while its guests stay near their sites and no other atom leaves its own by most of a bond. Other defects of the same atoms, such as swaps, weren't searched in full. Charge transition levels are thermodynamic, between the lowest shapes and spins found at each charge, and include the weakly screened energy of charging a sheet in vacuum. Of the band gaps, only the screened hybrid's and G₀W₀'s have that energy too, so a level just beyond another method's edge (a negative depth) can be inside a free sheet's gap. The screened hybrid's depths can be a few tenths of an eV too large, as its gap is mostly wider than G₀W₀'s and lacks spin–orbit coupling. A substrate or a dielectric would narrow the gap, and make donors and acceptors shallower. A carrier spreads over the cell if its mean weight on the outer half of the atoms is over 60% of that on all. A charge that is only such a carrier isn't counted, and a method that doesn't hold a charge has no value for its levels. A defect that is positive at mid-gap acts as a donor, and one that is negative as an acceptor, while a neutral one may still be a deep trap. There two charges are given where a level lies within 0.1 eV, and a neutral defect's spread carrier counts as given up. The screening length is 2π times the in-plane polarisability. One-electron levels are Kohn–Sham eigenvalues above that method's valence band, aligned by the far atoms with no charge correction. They're among the ten bands on either side of the last filled one, less those that spread over the cell. Without spin or spin–orbit coupling each holds two electrons. HSE06's solid reservoirs have r²SCAN+rVV10's cells, which are scaled to its own minimum unless they hold layers, chains or molecules. In a limit that is rich in one of the host's elements, the monolayer sets the other's, and no further compound is considered. A method in which the monolayer is unstable against its elements has no such limits. Heights count from the bent sheet, and nearest atoms are in Å from the defect's middle, with z along the normal. Moments are Hirshfeld's. A small v is a vacancy.", "notes": ["At the charge +2, r²SCAN+rVV10 didn't hold a further hole at the defect.", "At the charge +1, HSE06 didn't hold a further hole at the defect.", "At the charge -2, r²SCAN+rVV10 didn't hold a further electron at the defect.", "In the screened hybrid the charge -1 is stable over less than 0.15 eV, which is within the method's error."], "host_values": {"lattice_constants_Å": {"HSE06": [3.087], "r²SCAN+rVV10": [3.109], "rev-vdW-DF2": [3.107]}, "bonds_in_HSE06_Å": {"Mo–S": [2.37]}, "band_gap_eV": {"HSE06": 2.5, "screened hybrid": 3.01, "r²SCAN+rVV10": 2.03, "rev-vdW-DF2": 1.81, "r²SCAN+rVV10 with spin–orbit coupling": 1.92}, "valence_band_from_the_vacuum_eV": {"HSE06": -6.28, "screened hybrid": -6.58, "r²SCAN+rVV10": -6.1, "rev-vdW-DF2": -6.07, "r²SCAN+rVV10 with spin–orbit coupling": -6.03}, "static_screening_length_in_r²SCAN+rVV10_Å": 41.1, "formation_energy_eV_per_formula_unit": {"HSE06": -2.88, "r²SCAN+rVV10": -2.73, "rev-vdW-DF2": -2.64}}, "formation_energy_when_neutral_eV": {"from solid Te (P3_121) and α-S": {"HSE06": 1.22, "r²SCAN+rVV10": 1.3, "rev-vdW-DF2": 1.28}, "on the two limits": "They are lower bounds, since a guest's own compounds with the host's elements may form first, which can raise them by several eV.", "Mo-rich, with Te from solid Te (P3_121)": {"HSE06": -0.22, "r²SCAN+rVV10": -0.07, "rev-vdW-DF2": -0.04}, "S-rich, with Te from solid Te (P3_121)": {"HSE06": 1.22, "r²SCAN+rVV10": 1.3, "rev-vdW-DF2": 1.28}}, "charge_with_the_Fermi_level_at_mid_gap": {"HSE06": "0", "screened hybrid": "0", "r²SCAN+rVV10": "0", "rev-vdW-DF2": "0"}, "charges_stable_within_the_gap": {"HSE06": [0], "screened hybrid": [0, -1]}, "charge_transition_levels": [{"transition": "(0/-1)", "from_the_vacuum_eV": {"HSE06": -3.56, "screened hybrid": -3.65}, "above_the_valence_band_eV": {"HSE06": 2.73, "screened hybrid": 2.93}, "below_the_conduction_band_eV": {"HSE06": -0.23, "screened hybrid": 0.08}}], "agreement_of_the_methods": "HSE06, r²SCAN+rVV10 and rev-vdW-DF2 agree on the sign of the formation energy from the elements, and span 0.08 eV, or 6% of the largest. HSE06, screened hybrid, r²SCAN+rVV10 and rev-vdW-DF2 agree on its charge at mid-gap. From the vacuum, the 2 functionals' (0/-1) levels span 0.09 eV, or 4% of HSE06's gap.", "states": [{"charge": 0, "method": "HSE06", "net_spin_μB": 0, "structure": "One Te lies 0.44 Å outwards from a site of S, with 3 Mo at 2.68 Å.", "Bader_charges_e": ["Te -0.08"], "one_electron_levels_in_the_gap_eV": {"HSE06": [], "r²SCAN+rVV10 with spin–orbit coupling": []}, "nearest_atoms": ["Te 0.00 0.00 2.07", "Mo 0.00 -1.82 0.10", "Mo -1.57 0.91 0.10", "Mo 1.57 0.91 0.10", "S 0.00 0.00 -1.42", "S 3.14 0.00 1.63", "S 1.57 -2.72 1.63", "S 1.57 2.72 1.63", "S -3.14 0.00 1.63", "S -1.57 -2.72 1.63", "S -1.57 2.72 1.63"]}, {"charge": -1, "method": "HSE06", "net_spin_μB": 1, "structure": "One Te lies 0.47 Å outwards from a site of S, with 3 Mo at 2.70 and 2.74 (×2) Å.", "largest_moments_μB": ["Mo 0.27", "Mo 0.27", "Mo -0.11", "Te 0.09"], "Bader_charges_e": ["Te -0.15"], "one_electron_levels_in_the_gap_eV": {"HSE06": ["2.12: up, filled, 54% on Mo, 37% on S, 10% on Te"]}, "charge_correction_eV": 0.77, "nearest_atoms": ["Te 0.00 0.00 2.09", "Mo 1.57 0.91 0.10", "Mo 0.04 -1.85 0.08", "Mo -1.58 0.96 0.08", "S -0.01 0.00 -1.42", "S 3.13 -0.01 1.62", "S 1.56 2.72 1.62", "S -3.13 0.01 1.61", "S -1.56 -2.72 1.61", "S -1.56 2.73 1.65", "S 1.58 -2.71 1.65"]}], "run_times": ["r²SCAN+rVV10 single point in our DFT code (48 atoms): 12 s on 4 vCPUs (AMD EPYC).", "r²SCAN+rVV10 rough relaxations of the search, up to eight in turn, in our DFT code, 15 runs (48 atoms): 36 to 1,005 s each on 4 vCPUs (AMD EPYC 9755).", "relaxations with a learned potential, and not DFT (48 atoms): 4 s on one shared H100.", "r²SCAN+rVV10 single point in our DFT code, 3 runs (108 atoms): 25 to 52 s each on 16 vCPUs (AMD EPYC, AMD EPYC 9755).", "r²SCAN+rVV10 relaxation in our DFT code, 8 runs (108 atoms): 64 to 159 s each on 16 vCPUs (AMD EPYC 9755).", "HSE06 single point in our DFT code (108 atoms): 11 s on one H200.", "HSE06 relaxation in our DFT code, 3 runs (108 atoms): 11 to 20 s each on one H100.", "HSE06 search for a lower electronic state in our DFT code, 2 runs (108 atoms): 32 to 33 s each on one H100.", "r²SCAN+rVV10 search for a lower electronic state in our DFT code (108 atoms): 401 s on 16 vCPUs (AMD EPYC 9755).", "screened hybrid single point in our DFT code (108 atoms): 22 s on one H200.", "screened hybrid single point with a search for a lower electronic state in our DFT code, 2 runs (108 atoms): 34 to 85 s each on one H100.", "rev-vdW-DF2 single point in our DFT code (108 atoms): 20 s on 16 vCPUs (AMD EPYC).", "rev-vdW-DF2 relaxation with a search for a lower electronic state in our DFT code, 2 runs (108 atoms): 68 to 226 s each on 16 vCPUs (AMD EPYC 9755).", "r²SCAN+rVV10 spin–orbit single point in our DFT code (108 atoms): 13 s on one H200.", "r²SCAN+rVV10 spin–orbit single point with a search for a lower electronic state in our DFT code (108 atoms): 16 s on one H100."]}